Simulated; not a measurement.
{"formula": "Sc2PS", "space_group": "R-3m", "property": "electric field gradients and quadrupole couplings", "method": {"name": "r²SCAN", "program": "dft", "known_error": "In our tests on 74 crystals, 83 quadrupole couplings of various elements lay typically 10% from the measured ones, and within 25% four times in five, though small ones can be far off."}, "notes": ["The gradients are for atoms at rest. Vzz is the tensor's principal value of largest size. A coupling is the size of eQVzz/h, for the isotope's tabulated quadrupole moment Q (Stone, IAEA, INDC(NDS)-0833, 2021)."], "caution": "Some of these results are doubtful; see the notes after them.", "values": {"sites": {"Sc": {"Vzz_1e21_V_per_m2": 0.2, "asymmetry": 0.0, "Vzz_axis": "along c", "isotope": "45Sc", "quadrupole_coupling_size_MHz": 1.05, "highest_NQR_line_MHz": 0.225}, "P": {"Vzz_1e21_V_per_m2": 0.19, "asymmetry": 0.0}, "S": {"Vzz_1e21_V_per_m2": -0.34, "asymmetry": 0.0, "isotope": "33S", "quadrupole_coupling_size_MHz": 0.577, "highest_NQR_line_MHz": 0.289}}}, "structure": {"cell": {"a": 3.72, "c": 18.327}, "sites": [["Sc", "6c", 0, 0, 0.2533], ["P", "3a", 0, 0, 0], ["S", "3b", 0, 0, 0.5]], "relaxed_in": "r²SCAN", "starting_structure": "a calculated one from the Alexandria database"}, "ground_state": {"method": "r²SCAN", "program": "dft", "energy_above_hull_meV_per_atom": 0, "magnetic_order": "none"}, "notes_on_the_results": {"notes": ["At P and S, a coarser mesh of k-points may change the gradient by up to a quarter, or by 0.04 × 10²¹ V/m² where it is small."]}, "run_times": {"this_property": ["r²SCAN single point with electric field gradients (4 atoms, 13,500 k-points): 11 s on 16 vCPUs (AMD EPYC).", "r²SCAN single point with electric field gradients (4 atoms, 5,324 k-points): 18 s on 4 vCPUs (AMD EPYC).", "Together these used 4.1 vCPU-minutes."]}}